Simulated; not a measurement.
{"property": "binding energies and charge levels of a defect pair", "host": "polar orthorhombic HfO₂", "formula": "HfO2", "space_group": "Pca2_1", "defect": "Sc on a site of Hf next to Sr on a site of Hf", "symbol": "Sc_Hf–Sr_Hf", "method": "The defects' values and the gaps are calculated by DFT, and not measured. The main ones are the hybrid HSE06's, with PBE0's and r²SCAN's beside them where those were obtained. The program is the DFT code, a plane-wave PAW code, at 420 eV, with one mean-value k-point in each supercell. In every functional the cell is held at r²SCAN's lattice, and the host's sites and the distances between them are r²SCAN's. At each charge r²SCAN relaxed many starts in the small cell (sites, bonds made or broken, spins and random moves), and the best of those in the main cell. HSE06 then relaxed the best few at the charges that might be stable, with further starts where a carrier might settle on one atom. PBE0, whose gap is wider, relaxed HSE06's lowest states again. Charged cells have Kumagai and Oba's correction (Phys. Rev. B 89, 195205), by our own code, with the static permittivity. Band edges are the perfect crystal's in the same functional, a hybrid's from a coarse mesh plus r²SCAN's change to a fine one, and they aren't shifted to the measured gap. As a check of the size, r²SCAN's lowest structures were relaxed again in the large cell. There is no spin–orbit coupling, dispersion term or vibrational energy. Each run's spin is collinear and fixed. Open shells with no net spin were tried only on dangling bonds in a covalent crystal, or where some moments had turned over by themselves. Holes on separate anions were mostly tried only with parallel spins, so their net spin is undecided.", "known_error": "Against 60 measured levels of pairs, most of them in Si and none a deep one in an oxide, this method's HSE06 missed by 0.09 eV on average and by at most 0.42, so close levels or spins may be in the wrong order, and 14 of the 60 came out metastable or at or beyond a band's edge. Against 18 measured binding energies HSE06 missed by 0.21 eV on average and by at most 0.74, nearly always binding too strongly. Other functionals' values weren't checked against measurements. Levels in wide-gap oxides and nitrides are probably less sure, since they move with the share of exact exchange. The large cell moved about 95% of r²SCAN's levels and bindings by 0.09 eV or less, though it tends to move a layered host's further. Searching 61 defects again, with three times the random moves, found a lower state in HSE06 for 5 of them, by 0.2 to 0.5 eV, and at 7 of 183 stable charges.", "definitions": "The two parts are nearest neighbours of their kinds of site, and an interstitial lies beside its partner or on an atom beside it. A binding energy is the separate parts' energy less the pair's, so it's positive where they attract. At a fixed charge the parts share it in the cheapest way that their counted states allow, which may leave a hole (h⁺) or an electron (e⁻) to the crystal. At a given Fermi level each has its own stable charge, and electrons come and go at that level. A neutral defect is the lowest of its neutral state and its charged ones with their carriers given to the crystal, at the band's edge or self-trapped. Each charge has the lowest sites, shape and spin that were found for it, so a level may join states on unlike sites. Levels are thermodynamic. Stable charges, structures and unlabelled values are HSE06's. A level at or just beyond an edge is of a localised state, and may lie inside the real gap, above all where HSE06's is too narrow. Another functional's values are for the same charges, from its own valence band, and may lie outside its own gap. They're left out where no such state was obtained in it, or its lowest isn't counted. A state isn't counted if a carrier has over 30% of its weight spread on the far half of the atoms, so shallow, hydrogen-like levels are missing, and such a donor or acceptor shows as charged across the gap. Nor is one in which the host breaks down at an extreme charge, by joining its anions with more holes than the parts bring or by further atoms leaving their sites, though most that have a milder charge's shape do count, as do most pairs with v_O at +2. Such states weren't searched in full. A state's energy is its cell's less the perfect cell's, with its electrons exchanged at the valence band's top and no reservoir for its atoms. Its nearest atoms are in Å from its middle. An atom's moment is the spin in its share of the cell, which can be a neighbour's dangling bond's. A small v is a vacancy.", "notes_with_values_in_HSE06_unless_they_name_another_method": ["At charges of +5 and above the search is much less sure in this polar host. In HSE06, like defects in polar HfO₂ and Hf₀.₅Zr₀.₅O₂ differed there by up to 2 eV.", "Some of these results are doubtful; see the notes after them."], "band_gap_eV": {"HSE06": 6.08, "PBE0": 6.85, "r2SCAN": 4.94}, "binding_energies": {"at_fixed_charge": [{"reaction": "Sc_Hf(0) + Sr_Hf(+2) → Sc_Hf–Sr_Hf(+2)", "doubt": "Undecided, since in HSE06 it would move by +0.4 eV with the rearranged states that aren't counted.", "binding_eV": {"HSE06": 0.52, "PBE0": 0.52, "r2SCAN": 0.49, "r2SCAN_in_the_large_cell": 0.44}}, {"reaction": "Sc_Hf(0) + Sr_Hf(+1) → Sc_Hf–Sr_Hf(+1)", "binding_eV": {"HSE06": 0.71, "PBE0": 0.71, "r2SCAN": 0.67, "r2SCAN_in_the_large_cell": 0.71}}, {"reaction": "Sc_Hf(0) + Sr_Hf(0) → Sc_Hf–Sr_Hf(0)", "binding_eV": {"HSE06": 0.68, "PBE0": 0.68, "r2SCAN": 0.69, "r2SCAN_in_the_large_cell": 0.68}}, {"reaction": "Sc_Hf(-1) + Sr_Hf(0) → Sc_Hf–Sr_Hf(-1)", "binding_eV": {"HSE06": 0.57, "PBE0": 0.58, "r2SCAN": 0.57, "r2SCAN_in_the_large_cell": 0.55}}, {"reaction": "Sc_Hf(-1) + Sr_Hf(-2) → Sc_Hf–Sr_Hf(-3)", "binding_eV": {"HSE06": -0.29, "PBE0": -0.29, "r2SCAN": -0.29, "r2SCAN_in_the_large_cell": -0.3}}], "by_fermi_level_in_HSE06": [{"fermi_level": "the host's own trapped hole's", "reaction": "Sc_Hf(+1) + Sr_Hf(+2) + e⁻ → Sc_Hf–Sr_Hf(+2)", "doubt": "Undecided, since in HSE06 it would move by -0.5 eV with the rearranged states that aren't counted.", "binding_eV": {"HSE06": 0.31}}, {"fermi_level": "mid-gap", "reaction": "Sc_Hf(-1) + Sr_Hf(-2) → Sc_Hf–Sr_Hf(-3)", "binding_eV": {"HSE06": -0.29}}, {"fermi_level": "the conduction band's bottom", "reaction": "Sc_Hf(-1) + Sr_Hf(-2) → Sc_Hf–Sr_Hf(-3)", "binding_eV": {"HSE06": -0.29}}], "between_neutral_defects_in_HSE06": {"binding_eV": {"HSE06": 0.68}, "with_their_carriers_in_the_crystal": []}}, "stable_charges_in_HSE06": [2, 1, 0, -1, -3], "charge_transition_levels": [{"transition": "(+2/+1)", "above_valence_band_eV": {"HSE06": 0.37, "PBE0": 0.75, "r2SCAN": -0.22, "r2SCAN_in_the_large_cell": -0.32}, "below_conduction_band_in_HSE06_eV": 5.71}, {"transition": "(+1/0)", "above_valence_band_eV": {"HSE06": 0.74, "PBE0": 1.12, "r2SCAN": 0.04, "r2SCAN_in_the_large_cell": 0.11}, "below_conduction_band_in_HSE06_eV": 5.35}, {"transition": "(0/-1)", "above_valence_band_eV": {"HSE06": 0.82, "PBE0": 1.2, "r2SCAN": 0.19, "r2SCAN_in_the_large_cell": 0.21}, "below_conduction_band_in_HSE06_eV": 5.26}, {"transition": "(-1/-3)", "above_valence_band_eV": {"HSE06": 1.62, "PBE0": 2.01, "r2SCAN": 0.78, "r2SCAN_in_the_large_cell": 0.79}, "below_conduction_band_in_HSE06_eV": 4.47}], "levels_of_metastable_charges_between": [{"transition": "(-1/-2)", "above_valence_band_eV": {"HSE06": 1.75, "r2SCAN": 0.77}, "below_conduction_band_in_HSE06_eV": 4.33}, {"transition": "(-2/-3)", "above_valence_band_eV": {"HSE06": 1.48, "r2SCAN": 0.79}, "below_conduction_band_in_HSE06_eV": 4.61}], "parts_alone": {"Sc_Hf": {"stable_charges_in_HSE06": [1, 0, -1], "charge_transition_levels": [{"transition": "(+1/0)", "above_valence_band_eV": {"HSE06": 0.51, "PBE0": 0.89, "r2SCAN": -0.1, "r2SCAN_in_the_large_cell": -0.1}, "below_conduction_band_in_HSE06_eV": 5.58}, {"transition": "(0/-1)", "above_valence_band_eV": {"HSE06": 0.71, "PBE0": 1.1, "r2SCAN": 0.07, "r2SCAN_in_the_large_cell": 0.08}, "below_conduction_band_in_HSE06_eV": 5.37}]}, "Sr_Hf": {"stable_charges_in_HSE06": [2, 1, 0, -2], "charge_transition_levels": [{"transition": "(+2/+1)", "above_valence_band_eV": {"HSE06": 0.56, "PBE0": 0.94, "r2SCAN": -0.04, "r2SCAN_in_the_large_cell": -0.04}, "below_conduction_band_in_HSE06_eV": 5.53}, {"transition": "(+1/0)", "above_valence_band_eV": {"HSE06": 0.71, "PBE0": 1.09, "r2SCAN": 0.07, "r2SCAN_in_the_large_cell": 0.08}, "below_conduction_band_in_HSE06_eV": 5.37}, {"transition": "(0/-2)", "above_valence_band_eV": {"HSE06": 1.18, "PBE0": 1.57, "r2SCAN": 0.35, "r2SCAN_in_the_large_cell": 0.36}, "below_conduction_band_in_HSE06_eV": 4.9}], "levels_of_metastable_charges_between": [{"transition": "(0/-1)", "above_valence_band_eV": {"HSE06": 1.29, "PBE0": 1.67, "r2SCAN": 0.29, "r2SCAN_in_the_large_cell": 0.31}, "below_conduction_band_in_HSE06_eV": 4.79}, {"transition": "(-1/-2)", "above_valence_band_eV": {"HSE06": 1.08, "PBE0": 1.46, "r2SCAN": 0.42, "r2SCAN_in_the_large_cell": 0.42}, "below_conduction_band_in_HSE06_eV": 5.01}]}}, "states": [{"method": "HSE06", "charge": 2, "stable_for_fermi_levels_eV": [0.0, 0.37], "net_spin_μB": 1, "structure": "One Sc lies 0.30 Å from a 7-fold site of Hf, with 7 O at 2.01 to 2.24 Å. One Sr lies on a 7-fold site of Hf, with 8 O at 2.31 to 3.02 Å. Those two atoms are 3.87 Å apart. Of the host's other atoms, these have drawn together: O–O from 2.72 to 1.45 Å. Its largest moments, in μB, are 0.78 on O, -0.61 on O, 0.54 on O, 0.43 on O and -0.33 on O. With opposed moments it may be a broken-symmetry stand-in, in which case the true spin state and the gaps to other spins may differ.", "energy_eV": {"HSE06": 25769.527}, "of_which_Kumagai_Oba_correction_eV": -0.175, "nearest_atoms": ["Sc 1.31 -1.42 0.05", "Sr -1.31 1.42 -0.05", "O -0.10 -2.20 1.25", "O 1.34 0.33 -1.00", "O 2.57 -2.53 1.25", "O 2.46 -2.52 -1.33", "O -0.22 -2.16 -1.35", "O 1.77 -0.12 1.79", "O 2.76 0.05 -0.82", "O -2.16 -0.59 -0.78", "O -2.77 2.61 1.28", "O -0.05 2.98 -1.38", "O -0.45 0.33 1.94", "O -2.94 2.64 -1.38", "O 0.00 2.95 1.31", "O 1.96 -0.05 -3.41", "O -2.85 -2.49 -1.30"], "next_state_found": {"method": "HSE06", "higher_by_eV": {"HSE06": 0.0}, "net_spin_μB": 3, "structure": "One Sr lies on a 7-fold site of Hf, with 8 O at 2.31 to 3.02 Å. One Sc lies 0.30 Å from a 7-fold site of Hf, with 7 O at 2.01 to 2.24 Å. Those two atoms are 3.87 Å apart. Of the host's other atoms, these have drawn together: O–O from 2.72 to 1.45 Å. Its largest moments, in μB, are 0.78 on O, 0.61 on O, 0.54 on O, 0.43 on O and 0.33 on O."}}, {"method": "HSE06", "charge": 1, "stable_for_fermi_levels_eV": [0.37, 0.74], "net_spin_μB": 0, "structure": "One Sc lies 0.31 Å from a 7-fold site of Hf, with 7 O at 2.01 to 2.25 Å. One Sr lies on a 7-fold site of Hf, with 8 O at 2.31 to 3.03 Å. Those two atoms are 3.86 Å apart. Of the host's other atoms, these have drawn together: O–O from 2.72 to 1.46 Å. Its largest moments, in μB, are -0.61 on O, 0.53 on O, 0.43 on O and -0.34 on O. With opposed moments it may be a broken-symmetry stand-in, in which case the true spin state and the gaps to other spins may differ.", "energy_eV": {"HSE06": 25769.898}, "of_which_Kumagai_Oba_correction_eV": -0.146, "nearest_atoms": ["Sc 1.30 -1.42 0.05", "Sr -1.30 1.42 -0.05", "O -0.11 -2.19 1.27", "O 1.31 0.40 -0.88", "O 2.57 -2.53 1.26", "O 2.45 -2.51 -1.32", "O -0.23 -2.16 -1.34", "O 2.73 0.06 -0.77", "O 1.76 -0.13 1.83", "O -2.17 -0.59 -0.78", "O -2.77 2.62 1.29", "O -0.04 2.95 -1.39", "O 0.00 2.95 1.31", "O -2.94 2.64 -1.37", "O -0.46 0.34 1.96", "O -2.86 -2.49 -1.28"], "next_state_found": {"method": "HSE06", "higher_by_eV": {"HSE06": 0.0}, "net_spin_μB": 2, "structure": "One Sc lies 0.31 Å from a 7-fold site of Hf, with 7 O at 2.01 to 2.25 Å. One Sr lies on a 7-fold site of Hf, with 8 O at 2.31 to 3.02 Å. Those two atoms are 3.86 Å apart. Of the host's other atoms, these have drawn together: O–O from 2.72 to 1.46 Å. Its largest moments, in μB, are 0.61 on O, 0.51 on O, 0.46 on O and 0.34 on O."}}, {"method": "HSE06", "charge": 0, "stable_for_fermi_levels_eV": [0.74, 0.82], "net_spin_μB": 1, "structure": "One Sc lies 0.52 Å from a 7-fold site of Hf, with 8 O at 1.98 to 2.61 Å. One Sr lies 0.33 Å from a 7-fold site of Hf, with 8 O at 2.33 to 2.79 Å. Those two atoms are 3.61 Å apart. Of the host's other atoms, these have drawn together: O–O from 2.52 to 1.45 Å. Its largest moments, in μB, are 0.72 on O and 0.22 on O.", "energy_eV": {"HSE06": 25770.636}, "of_which_Kumagai_Oba_correction_eV": 0, "nearest_atoms": ["Sc -1.40 -1.13 0.18", "Sr 1.40 1.13 -0.18", "O -1.84 0.48 -0.89", "O -2.51 -2.39 1.23", "O -0.26 -0.18 1.65", "O 0.38 -1.19 -0.96", "O -2.63 -2.31 -1.37", "O 0.09 2.47 1.20", "O 3.40 0.23 -1.02", "O -0.10 2.47 -1.50", "O -2.93 0.23 1.54", "O 2.37 0.16 1.86", "O 0.13 -2.76 1.19", "O 2.76 2.82 -1.47", "O 2.84 2.73 1.20", "O 0.15 -2.57 -1.35", "O 4.66 -0.29 1.66"], "next_state_found": {"method": "HSE06", "higher_by_eV": {"HSE06": 0.11}, "net_spin_μB": 1, "structure": "One Sc lies 0.47 Å from a 7-fold site of Hf, with 8 O at 1.99 to 2.62 Å. One Sr lies on a 7-fold site of Hf, with 8 O at 2.33 to 2.97 Å. Those two atoms are 3.67 Å apart. Of the host's other atoms, these have drawn together: O–O from 2.52 to 1.46 Å. Its largest moments, in μB, are 0.48 on O and 0.48 on O."}}, {"method": "HSE06", "charge": -1, "stable_for_fermi_levels_eV": [0.82, 1.62], "net_spin_μB": 0, "structure": "One Sc lies 0.42 Å from a 7-fold site of Hf, with 8 O at 1.99 to 2.69 Å. One Sr lies 0.31 Å from a 7-fold site of Hf, with 8 O at 2.32 to 2.91 Å. Those two atoms are 3.62 Å apart. Of the host's other atoms, these have drawn together: O–O from 2.52 to 1.45 Å.", "energy_eV": {"HSE06": 25771.456}, "of_which_Kumagai_Oba_correction_eV": 0.295, "nearest_atoms": ["Sc -1.38 -1.16 0.12", "Sr 1.38 1.16 -0.12", "O -2.55 -2.34 1.22", "O -1.89 0.49 -0.86", "O -0.45 -0.20 1.69", "O 0.44 -1.08 -0.93", "O -2.68 -2.29 -1.38", "O 0.02 2.50 1.21", "O 3.38 0.27 -1.01", "O 0.12 -2.70 1.19", "O 2.16 0.33 1.99", "O 0.09 -2.44 -1.31", "O -0.14 2.49 -1.49", "O 2.81 2.79 1.20", "O 2.73 2.85 -1.47", "O -3.07 0.32 1.60"], "next_state_found": {"method": "HSE06", "higher_by_eV": {"HSE06": 0.12}, "net_spin_μB": 0, "structure": "One Sr lies 0.32 Å from a 7-fold site of Hf, with 8 O at 2.34 to 2.87 Å. One Sc lies on a 7-fold site of Hf, with 7 O at 1.99 to 2.31 Å. Those two atoms are 3.68 Å apart. Of the host's other atoms, these have drawn together: O–O from 2.52 to 1.45 Å and Hf–O from 3.25 to 2.36 Å."}}, {"method": "HSE06", "charge": -2, "stable_for_fermi_levels_eV": null, "net_spin_μB": 1, "structure": "One Sc lies on a 7-fold site of Hf, with 7 O at 2.04 to 2.32 Å. One Sr lies on a 7-fold site of Hf, with 8 O at 2.32 to 3.04 Å. Those two atoms are 3.67 Å apart. Its largest moments, in μB, are 0.61 on O and 0.34 on O.", "energy_eV": {"HSE06": 25773.211}, "of_which_Kumagai_Oba_correction_eV": 0.744}, {"method": "HSE06", "charge": -3, "stable_for_fermi_levels_eV": [1.62, 6.08], "net_spin_μB": 0, "structure": "One Sc lies on a 7-fold site of Hf, with 7 O at 2.06 to 2.36 Å. One Sr lies on a 7-fold site of Hf, with 8 O at 2.24 to 3.11 Å. Those two atoms are 3.84 Å apart.", "energy_eV": {"HSE06": 25774.69}, "of_which_Kumagai_Oba_correction_eV": 1.349, "nearest_atoms": ["Sc 1.45 -0.03 -1.26", "Sr -1.45 0.03 1.26", "O 0.17 -1.17 -0.12", "O 0.55 1.66 -2.06", "O 1.98 0.97 0.59", "O 3.20 0.98 -2.03", "O 2.51 -1.43 -2.56", "O -0.57 1.91 0.42", "O 2.73 -1.40 0.00", "O 0.02 -1.13 2.61", "O -0.19 -1.06 -2.60", "O -3.42 1.06 0.39", "O -2.11 0.99 3.39", "O -2.74 -1.54 -0.12", "O -2.83 -1.48 2.61"], "next_state_found": {"method": "HSE06", "higher_by_eV": {"HSE06": 0.04}, "net_spin_μB": 0, "structure": "One Sr lies on a 7-fold site of Hf, with 8 O at 2.24 to 3.02 Å. One Sc lies on a 7-fold site of Hf, with 7 O at 1.96 to 2.36 Å. Those two atoms are 3.62 Å apart."}}], "search": {"charges_tried": [-8, -7, -6, -5, -4, -3, -2, -1, 0, 1, 2], "r2SCAN_relaxations_in_the_small_cell": 624, "r2SCAN_relaxations_in_the_main_cell": 82, "HSE06_relaxations": 71}, "host_crystal": {"lattice": "relaxed in r²SCAN", "primitive_cell_Å": ["0.0000 5.0304 0.0000", "0.0000 0.0000 5.0591", "5.2463 0.0000 0.0000"], "atoms_Å": ["Hf 0.1704 1.1720 0.0018", "Hf 5.0759 3.8585 2.5313", "Hf 2.4527 1.1720 2.5313", "Hf 2.7936 3.8585 0.0018", "O 0.6975 2.1630 1.8247", "O 4.5489 2.8675 4.3542", "O 1.9257 2.1630 4.3542", "O 3.3206 2.8675 1.8247", "O 1.2181 4.8348 3.7957", "O 4.0283 0.1956 1.2662", "O 1.4051 4.8348 1.2662", "O 3.8412 0.1956 3.7957"], "static_permittivity_in_r2SCAN_xx_yy_zz": [19.2, 23.7, 22.0], "supercells": {"small": {"atoms": 96, "nearest_image_Å": 10.5}, "main": {"atoms": 144, "nearest_image_Å": 12.4, "matrix": [[-2, 1, -1], [1, -2, -1], [-1, -2, 1]], "k_point": [0.188, 0.187, -0.25]}, "large": {"atoms": 312, "nearest_image_Å": 16}}}, "notes_on_the_results": {"notes_with_values_in_HSE06_unless_they_name_another_method": ["In HSE06 this host's cell holds several electrons about 0.5 eV under the conduction band even around isovalent Zr, so a level within 0.7 eV of that band may be partly the host's own.", "Sc_Hf–Sr_Hf(+2) has another spin within 0.1 eV, so its spin is undecided.", "Sc_Hf–Sr_Hf(+2) has more bonds between the host's anions than at -3, so its further holes may be held by the rearranged host as much as by the defect.", "Sc_Hf–Sr_Hf(+1) has another spin within 0.1 eV, so its spin is undecided.", "Sc_Hf–Sr_Hf(+1) has more bonds between the host's anions than at -3, so its further holes may be held by the rearranged host as much as by the defect.", "As the cell gives it, Sc_Hf–Sr_Hf would also take the charge -5 and -6 within 0.7 eV of the conduction band. That isn't counted, as those electrons may be the host's own, and so may those of any level as near to that band.", "Sc_Hf–Sr_Hf(+1) has a state in which atoms of the host have joined or left their sites to take the further holes, which isn't counted. It would lie under the less positive charges for a Fermi level below 1.00 eV. The state that is given lies 0.44 eV above it.", "Sc_Hf–Sr_Hf(+2) has a state in which atoms of the host have joined or left their sites to take the further holes, which isn't counted. It would lie under the less positive charges for a Fermi level below 0.97 eV. The state that is given lies 0.99 eV above it.", "As the cell gives it, Sc_Hf would also take the charge -5 within 0.7 eV of the conduction band. That isn't counted, as those electrons may be the host's own, and so may those of any level as near to that band.", "Sc_Hf(+1) has a state in which atoms of the host have joined or left their sites to take the further holes, which isn't counted. It would lie under the less positive charges for a Fermi level below 0.88 eV. The state that is given lies 0.53 eV above it.", "Sc_Hf(+2) has a state in which atoms of the host have joined or left their sites to take the further holes, which isn't counted. It would lie under the less positive charges for a Fermi level below 0.80 eV.", "Sr_Hf(+2) has more bonds between the host's anions than at -2, so its further holes may be held by the rearranged host as much as by the defect.", "Sr_Hf(+1) has more bonds between the host's anions than at -2, so its further holes may be held by the rearranged host as much as by the defect.", "As the cell gives it, Sr_Hf would also take the charge -4, -6 and -7 within 0.7 eV of the conduction band. That isn't counted, as those electrons may be the host's own, and so may those of any level as near to that band.", "Sr_Hf(-8) has a state in which atoms of the host have left their sites to take the further electrons, which isn't counted. It would lie under the more positive charges for a Fermi level above 5.94 eV.", "Sr_Hf(+2) has a state in which atoms of the host have joined or left their sites to take the further holes, which isn't counted. It would lie under the less positive charges for a Fermi level below 0.95 eV. The state that is given lies 0.62 eV above it.", "In HSE06 the host traps a hole by itself, 0.30 eV from the band's edge, so a further one that a defect holds no more than 0.05 eV deeper isn't counted."]}, "run_times": ["search of many r²SCAN relaxations, four at a time, in the small cell, 14 runs (96 atoms): 2,051 to 5,064 s each on 16 vCPUs (AMD EPYC, Intel Xeon).", "r²SCAN relaxation, in the main cell, 83 runs: 76 to 717 s each on 8 vCPUs (AMD EPYC, Intel Xeon).", "HSE06 band edges, in the primitive cell (12 atoms): 27 s on 32 vCPUs (AMD EPYC).", "r²SCAN band edges, in the primitive cell, 2 runs (12 atoms): 8 to 29 s each on 32 vCPUs (AMD EPYC).", "HSE06 relaxation, in the main cell, 72 runs: 7 to 49 s each on one H100.", "r²SCAN relaxation, in the large cell, 8 runs: 5 to 20 s each on one H100.", "PBE0 relaxation, in the main cell, 8 runs: 6 to 17 s each on one H100.", "PBE0 band edges, in the primitive cell (12 atoms): 25 s on 32 vCPUs (AMD EPYC)."]}